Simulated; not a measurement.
{"formula": "LaMn2Al3", "space_group": "P6/mmm", "property": "relaxed structure and formation energy", "method": {"name": "r²SCAN", "program": "dft", "known_error": "On magnetic metals in our tests, it missed measured formation enthalpies by 0.08 eV per atom and volumes by 2% on average. Its competing phases and elements may have used any of our builds. Put on one zero, their energies agreed within 0.13 meV per atom in nine of ten, but about one magnetic run in fifty ended in another state."}, "notes": ["A learned potential took the relaxation's first steps, and DFT finished it. No distortion of lower symmetry was looked for, except any that an order of spins or orbitals brings, so the crystal may be unstable against one.", "The hull is built from a list of measured and predicted phases of these elements, in the same method. Most of those were relaxed by a learned potential and then loosely by DFT, which in a few left the potential's cell as it was.", "In our tests the cohesive energies of 22 transition metals missed by 0.4 eV per atom on average, and a compound carries its elements' errors in proportion.", "The states at the Fermi level are averaged over about 0.1 eV.", "The formation energy is relative to double hcp La, antiferromagnetic δ-Mn (lower in r²SCAN than its usual form) and fcc Al.", "r²SCAN can give a metal moments that are too large, or that the real one lacks, and can choose the wrong order.", "r²SCAN's large moments on Mn made several metals' volumes over 5% too large in our tests."], "values": {"formation_energy_eV_per_atom": -0.407, "energy_above_hull_meV_per_atom": 0, "cohesive_energy_eV_per_atom": 3.93, "band_gap_eV": 0.0, "states_at_fermi_level_per_eV_per_atom": 0.38, "unenhanced_sommerfeld_coefficient_mJ_per_K2_per_mol_of_atoms": 0.91, "density_g_per_cm3": 4.8, "volume_Å3_per_atom": 19.0, "magnetic_order": "ferromagnetic", "kind_of_order_is_decided_in_this_method": true, "net_moment_μB_per_formula_unit": 7.17, "dimensions_of_bonding": 3, "is_polar": false, "nearest_neighbours_Å": {"Mn–Al": 2.68, "La–Mn": 3.19}, "neighbours": {"La": "6 Mn at 3.19 Å and 12 Al at 3.50 Å", "Mn": "6 Al at 2.68 Å, 3 La at 3.19 Å and 3 Mn at 3.19 Å", "Al": "4 Mn at 2.68 Å, 4 Al at 2.76 Å and 4 La at 3.50 Å [icosahedron]"}, "lowest_mixture_of_other_formulas": [{"formula": "LaAl2", "space_group": "Fd-3m", "share_of_atoms": 0.5, "formation_energy_eV_per_atom": -0.541, "structure_is_from": "the Materials Project"}, {"formula": "Mn3Al", "space_group": "I4/mmm", "share_of_atoms": 0.333, "formation_energy_eV_per_atom": -0.186, "structure_is_from": "our own calculations"}, {"formula": "MnAl", "space_group": "P4/mmm", "share_of_atoms": 0.167, "formation_energy_eV_per_atom": -0.324, "structure_is_from": "the Materials Project"}], "energy_above_that_mixture_meV_per_atom": -21}, "structure": {"cell": {"a": 5.526, "c": 4.31}, "sites": [["La", "1a", 0, 0, 0], ["Mn", "2c", "1/3", "2/3", 0], ["Al", "3g", 0.5, 0, 0.5]], "relaxed_in": "r²SCAN", "before_relaxation": {"source": "a calculated one from the Alexandria database", "space_group": "P6/mmm", "cell": {"a": 5.506, "c": 4.246}, "sites": [["La", "1a", 0, 0, 0], ["Mn", "2c", "1/3", "2/3", 0], ["Al", "3g", 0.5, 0, 0.5]]}}, "notes_on_the_results": {"notes": ["Another structure of this formula, one built by analogy with a form of LaNi₂Al₃, in space group Cmcm, lies 66 meV per atom above the crystal."]}, "run_times": {"relaxation_and_ground_state": ["The learned potential PET-OMat, first guess at the structure, which DFT may not use (6 atoms): 8 s on 4 vCPUs (AMD EPYC).", "r²SCAN single point, 10 runs (spin-polarised): from 6 s (6 atoms, 441 k-points, light settings) to 27 s (6 atoms, 972 k-points) on 4 vCPUs, summing to 2.4 min.", "r²SCAN single point, 6 runs (spin-polarised): from 8 s (12 atoms, 216 k-points, light settings) to 10 s (24 atoms, 147 k-points, light settings) on 16 vCPUs, summing to 55 s.", "r²SCAN relaxation, 3 runs (spin-polarised, 5 steps): from 14 s (6 atoms, 441 k-points) to 22 s (12 atoms, 168 k-points) on 16 vCPUs (Intel Xeon), summing to 51 s.", "r²SCAN single point with band energies (6 atoms, 972 k-points, bands at 166 k-points, spin-polarised): 6 s on 16 vCPUs (AMD EPYC).", "Together these used 40 vCPU-minutes."]}}